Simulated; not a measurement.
{"formula": "LaCu2Ge2", "space_group": "I4/mmm", "property": "plasma frequency and Fermi velocity", "method": {"name": "r²SCAN", "program": "The DFT code and BoltzTraP2 26.3.1", "known_error": "In our tests on 28 metals, its plasma frequencies missed the measured ones by 13% in the median and were mostly too high, most of all in the magnets Fe and FeSn, at 1.7 and 2.6 times the measured."}, "notes": ["BoltzTraP2 interpolated the bands from 210 irreducible k-points. The sums over the Fermi surface are at 300 K, without spin–orbit coupling. The plasma frequency is Drude's, unscreened. All electrons are taken to have one mean free path λ, which isn't calculated. Correlations that make electrons heavier are left out."], "caution": "The crystal's structure or ground state is in some doubt; see the notes after the results.", "values": {"plasma_frequency_eV": 4.99, "rms_fermi_velocity_1e5_m_per_s": 7.72, "resistivity_times_mean_free_path_1e-16_ohm_m2": 15.6, "lowest_plasma_frequency_eV": 4.9, "highest_plasma_frequency_eV": 5.17, "resistivity_times_mean_free_path_along_best_axis_1e-16_ohm_m2": 13.4, "resistivity_times_mean_free_path_along_worst_axis_1e-16_ohm_m2": 17.0}, "structure": {"cell": {"a": 4.224, "c": 10.136}, "sites": [["La", "2a", 0, 0, 0], ["Cu", "4d", 0, 0.5, 0.25], ["Ge", "4e", 0, 0, 0.3743]], "relaxed_in": "r²SCAN", "starting_structure": "a calculated one from the Materials Project"}, "ground_state": {"method": "r²SCAN", "program": "dft", "energy_above_hull_meV_per_atom": 0, "magnetic_order": "none"}, "notes_on_the_results": {"notes": ["The plasma frequency is 4.90 eV in the ab plane and 5.17 along c, with a root mean square of 4.99.", "The resistivity times λ is 17.0 × 10⁻¹⁶ Ω m² in the ab plane and 13.4 along c, with a harmonic mean of 15.6.", "The remaining notes are on the crystal's structure and ground state.", "Learned potentials relaxed some other structures of this formula and put them higher, and DFT didn't calculate them, so one may still be lower."]}, "run_times": {"this_property": ["r²SCAN single point with band energies, 3 runs (5 atoms, 512 k-points): from 5 s (bands at 89 k-points) to 10 s (bands at 320 k-points) on 4 vCPUs (AMD EPYC), summing to 22 s.", "BoltzTraP2, band interpolation and Boltzmann transport, 2 runs (5 atoms, 3 bands): 7 s (210 irreducible k-points) and 8 s (89 irreducible k-points) on 4 vCPUs (AMD EPYC).", "Together these used 2.5 vCPU-minutes."]}}